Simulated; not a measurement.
{"formula": "Ti4FeRh3", "space_group": "P4/mmm", "property": "electric field gradients and quadrupole couplings", "method": {"name": "r²SCAN", "program": "dft", "known_error": "In our tests on 74 crystals, none a known magnet or with a U, 83 quadrupole couplings lay typically 10% from the measured ones, but small ones can be far off, and in four salts with nearly degenerate d orbitals Fe's Mössbauer splittings were mostly 1.6 to 3 times too large."}, "notes": ["The gradients are for atoms at rest. Vzz is the tensor's principal value of largest size. A coupling is the size of eQVzz/h, for the isotope's tabulated quadrupole moment Q (Stone, IAEA, INDC(NDS)-0833, 2021). A site's number counts its element's sites in the structure's order.", "The gradients are those of the magnetic state, whose order, uneven filling of the orbitals or slight distortion can give a site a gradient or an asymmetry that the structure's symmetry forbids. Where it makes a site's atoms differ, the largest is given. An NQR line leaves out the hyperfine field of that order, which would split it.", "The remaining notes are on the crystal's structure and ground state.", "r²SCAN puts the magnetic metals Cr, Fe and Co too low in energy beside many of their compounds, so one that has been made can seem unstable, most of all where that element is among its competing phases.", "r²SCAN can give a metal moments that are too large, or that the real one lacks, and can choose the wrong order."], "caution": "Some of these results are doubtful; see the notes after them.", "structure": {"cell": {"a": 2.977, "c": 12.961}, "sites": [["Ti", "2g", 0, 0, 0.1134], ["Ti", "2g", 0, 0, 0.3703], ["Fe", "1c", 0.5, 0.5, 0], ["Rh", "1d", 0.5, 0.5, 0.5], ["Rh", "2h", 0.5, 0.5, 0.2415]], "relaxed_in": "r²SCAN", "starting_structure": "a calculated one from the Alexandria database"}, "values": {"sites": {"Ti1": {"Vzz_1e21_V_per_m2": -0.39, "asymmetry": 0.0, "Vzz_axis": "along c", "isotope": "49Ti", "quadrupole_coupling_size_MHz": 2.34, "highest_NQR_line_MHz": 0.502}, "Ti2": {"Vzz_1e21_V_per_m2": -0.54, "asymmetry": 0.0, "Vzz_axis": "along c", "isotope": "49Ti", "quadrupole_coupling_size_MHz": 3.23, "highest_NQR_line_MHz": 0.693}, "Fe": {"Vzz_1e21_V_per_m2": 2.31, "asymmetry": 0.0}, "Rh1": {"Vzz_1e21_V_per_m2": 1.59, "asymmetry": 0.0}, "Rh2": {"Vzz_1e21_V_per_m2": 0.74, "asymmetry": 0.0}}}, "ground_state": {"method": "r²SCAN", "program": "dft", "energy_above_hull_meV_per_atom": 19, "magnetic_order": "ferrimagnetic"}, "notes_on_the_results": {"notes": ["At Fe, Rh1 and Rh2, a coarser mesh of k-points may change the gradient by up to a quarter, or by 0.04 × 10²¹ V/m² where it is small."]}, "run_times": {"this_property": ["r²SCAN single point with electric field gradients, 2 runs (8 atoms, spin-polarised): 45 s (1,734 k-points) and 1.8 min (3,528 k-points) on 16 vCPUs."]}}